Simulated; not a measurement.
{"formula": "Na3RhCl6", "space_group": "P-31c", "property": "band gap under pressure", "method": {"name": "r²SCAN, from cells of slightly less and more volume with the shape and atoms relaxed, at 0 K", "program": "dft", "known_error": "In our tests of r²SCAN on nine mostly stiff crystals without moments, the gap's dE/d ln V was on average 1.0 eV from the measured one and its dE/dP 7 meV per GPa, though a soft crystal's error per GPa can be many times that."}, "notes": ["The remaining notes are on the crystal's structure and ground state.", "In our tests on compounds of Rh, Ir, Pd, Pt or Au with oxygen or a halogen, the gap in r²SCAN was typically 30 to 50% narrower than HSE06's, which may itself be too wide."], "caution": "Some of these results are doubtful; see the notes after them.", "values": {"gap_slope_with_pressure_meV_per_GPa": 0.4, "gap_slope_with_log_volume_eV": -0.01, "least_direct_gap_slope_with_log_volume_eV": -0.04, "hydrostatic_bulk_modulus_GPa": 22.9}, "structure": {"cell": {"a": 6.807, "c": 11.957}, "sites": [["Na", "2a", 0, 0, 0.25], ["Na", "4f", "1/3", "2/3", 0.5414], ["Rh", "2c", "1/3", "2/3", 0.25], ["Cl", "12i", 0.0573, 0.3801, 0.1343]], "relaxed_in": "r²SCAN", "starting_structure": "a calculated one from the Open Quantum Materials Database"}, "ground_state": {"method": "r²SCAN", "program": "dft", "energy_above_hull_meV_per_atom": 11, "band_gap_eV": 2.23, "magnetic_order": "none"}, "notes_on_the_results": {"notes": ["With 2% less and more volume (steps of 0.02 in ln V), and the shape and atoms relaxed, the pressure changes by +0.47 and −0.44 GPa, which is a bulk modulus of 22.9 GPa. Each 1% of volume changes a by 0.32% and c by 0.36%.", "The r²SCAN gap changes by −1 meV when squeezed and by −1 meV when stretched, so dE/d ln V is −0.01 eV and dE/dP is 0.4 meV per GPa. The two sides differ, so that slope is rough.", "The least direct gap changes by 0 meV when squeezed and by −2 meV when stretched, so its dE/d ln V is −0.04 eV and its dE/dP is 1.9 meV per GPa. The two sides differ, so that slope is rough.", "A slope of under 1 eV in the volume is within the method's error, so even its sign is unsure."]}, "run_times": {"this_property": ["r²SCAN relaxation in a fixed cell, 5 runs (20 atoms, 96 k-points): from 8 s (2 steps) to 20 s (4 steps) on 16 vCPUs (AMD EPYC), summing to 63 s.", "r²SCAN single point with band energies, 3 runs (20 atoms, 32 k-points, bands at 22 k-points): 9 to 12 s each on 16 vCPUs (AMD EPYC), summing to 30 s.", "Together these used 25 vCPU-minutes."]}}